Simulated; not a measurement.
{"formula": "Ti2MnCoRh2Al2", "space_group": "P-4m2", "property": "magnetic ground state among collinear orders", "method": {"name": "r²SCAN", "program": "dft", "known_error": "On metals of V to Ni other than oxides and halides in our tests, it told rightly whether a magnet has a net moment or is an antiferromagnet in 82 of 96, made strong magnets' net moments 14% too large on average, and gave moments to 13 of 22 that have no magnetic order. Its competing phases and elements may have used any of our builds. Put on one zero, their energies agreed within 0.13 meV per atom in nine of ten, but about one magnetic run in fifty ended in another state."}, "notes": ["The moments are spins alone, and a site's is that within a sphere whose radius is about 0.4 of its atom's shortest bond.", "A label such as Rh1 counts that element's sites, in the structure's order.", "Moments that are too large can reverse the polarisation's sign, as they do in iron.", "r²SCAN puts the magnetic metals Cr, Fe and Co too low in energy beside many of their compounds, so one that has been made can seem unstable, most of all where that element is among its competing phases.", "In our tests r²SCAN made most magnetic metals' net moments too large, a few by over half. A weak moment can be several times too large, and even a large one may not be real."], "caution": "Some of these results are doubtful; see the notes after them.", "values": {"magnetic_order": "ferrimagnetic", "kind_of_order_is_decided_in_this_method": true, "net_moment_μB_per_formula_unit": 1.62, "magnetisation_T": 0.17, "site_moments_μB": {"Ti": -0.17, "Mn": 3.37, "Co": -1.53, "Rh1": 0.14}, "spin_polarisation_at_fermi_level_percent": -28, "list_of_orders": [{"order": "the ground state's order (spins opposed in none of the Mn–Mn pairs at 4.25 Å, all of the Co–Mn pairs at 4.29 Å and none of the Mn–Mn pairs at 6.11 Å)", "energy_meV_per_magnetic_atom": -146}, {"order": "spins opposed in all of the Mn–Mn pairs at 4.25 Å, half of the Co–Mn pairs at 4.29 Å and none of the Mn–Mn pairs at 6.11 Å", "energy_meV_per_magnetic_atom": -83}, {"order": "spins opposed in all of the Mn–Mn pairs at 4.25 Å, half of the Co–Mn pairs at 4.29 Å and all of the Mn–Mn pairs at 6.11 Å", "energy_meV_per_magnetic_atom": -42}, {"order": "parallel spins", "energy_meV_per_magnetic_atom": 0}]}, "structure": {"cell": {"a": 4.251, "c": 6.108}, "sites": [["Ti", "2g", 0, 0.5, 0.257], ["Mn", "1a", 0, 0, 0], ["Co", "1c", 0.5, 0.5, 0.5], ["Rh", "1b", 0.5, 0.5, 0], ["Rh", "1d", 0, 0, 0.5], ["Al", "2g", 0, 0.5, 0.7414]], "relaxed_in": "r²SCAN", "starting_structure": "a calculated one from the Open Quantum Materials Database"}, "ground_state": {"method": "r²SCAN", "program": "dft", "energy_above_hull_meV_per_atom": 5}, "notes_on_the_results": {"notes": ["By their coarse meshes of k-points, the list's energies can be several meV off.", "The polarisation is averaged over about 0.1 eV, and is negative since it favours the minority spin.", "Spins are parallel out to 4.25 Å, and opposed in all of the Co–Mn pairs at 4.29 Å and in none of the Co–Co pairs at 6.01 Å.", "This is the lowest state found from 21 collinear starts. The list's distances and energies, per Mn or Co atom, are from rougher runs with fewer k-points, on one structure close to the final one. With the two compared states relaxed and with the full k-points, this state lies 144 meV per Mn or Co atom below parallel spins. The list leaves out further states, from −33 up."]}}